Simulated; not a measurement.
{"fragment": "Ti(HBr)NBr3", "formula": "TiHNBr4", "face": "TiN(100)", "about": "Part of a network of reactions for the thermal atomic layer deposition of TiN on itself. The slab was cut from the crystal at rev-vdW-DF2's lattice (a = 4.230 Å), and is 6.4 Å thick, with its lowest 50% of atoms held and N and Ti outermost. In rev-vdW-DF2 it had the lowest surface energy of 6 endings with the film's own formula, of 6 low-index faces that aren't polar, each in its smallest cell. In rev-vdW-DF2's tests of this slab with Cl, CO and an adatom, a finer k-mesh than the energies' moved an energy of adsorption by up to 0.03 eV (1.4%), a wider cell (where the site was the same) by 0.010 eV (0.5%), and more held layers by 0.12 eV (6.2%), where the percentages are of those energies' mean size. Its low work function can bring the program's warning of density in the vacuum, but 7.5 Å more vacuum moved the energies of NH₃, NH₂ and Br by under 0.001 eV (0.1% of their binding). Vibrations are taken on a rigid slab, so by the reduced mass the stretch of a bond to one of its N, other than H's, can be a quarter or more too low.", "method": "Plane-wave PAW DFT. rev-vdW-DF2 made the structures and vibrations, from starts that learned potentials proposed, and r²SCAN+rVV10, optB88-vdW and RPBE are single points on those structures. optB88-vdW is close kin to rev-vdW-DF2, so their agreement shows little, and RPBE has no dispersion, so it binds large fragments too weakly. A star marks what is adsorbed. Each fragment is alone in its cell on a clean face, where a film that grows is crowded and rough. Energies are electronic, with no zero-point energy unless they say so. The slab is Ti48N48, with its lowest 48 atoms held, in a cell of 1.07 nm² by 25 Å, with a dipole correction. Its k-mesh is 2×2 shifted for structures and 3×3 for energies, which are extrapolated from a Gaussian smearing of 0.2 eV. Each energy had a search for lower electronic states. rev-vdW-DF2's also tested for a magnet, and the other methods have spin only where it found one. Free molecules and solids were relaxed in rev-vdW-DF2 too, in cells and meshes of their own, and each method has one cutoff for them and the slab. Atoms count as bonded within 1.22 times the sum of their covalent radii plus 0.1 Å, and hollows of different stacking aren't told apart. Wavenumbers are with the slab held still, so by the reduced mass the stretch of a bond to one of its atoms is too low, by up to about half where that atom is much the lighter.", "search": "The learned potential PET-MAD relaxed 112 starts, which were made by docking it at random sites. It then tried 96 changes to the lowest. Another learned potential relaxed 144 more starts. DFT relaxed 2 of the proposed structures.", "known_errors": ["Against 9 binding energies of H, O and small molecules on Ru, Rh and Ir, derived from measurements, the mean absolute error was 0.33 eV (29% of the mean size) in rev-vdW-DF2, 0.49 (43%) in r²SCAN+rVV10, 0.33 (29%) in optB88-vdW and 0.29 (25%) in RPBE. In rev-vdW-DF2, all of them were too strong. RPBE's error is mostly that of NH₃ and two alkanes, which it binds too weakly or not at all. In rev-vdW-DF2, 7 differences between them of over 0.2 eV (0.61 on average) were 25% off, and 100% had the right sign. So rev-vdW-DF2 missed our pass mark (0.2 eV and 25%, with differences under 50% off and 85% right in sign). Trends between faces are barely tested. No measured case had a halogen, a precursor or a large ligand, or was on Mo or a compound.", "In all 26 whole reactions that were checked against tabulated enthalpies (of metal halides, carbonyls and RuO₄), all four methods put the way from the gaseous precursor to the film too far uphill, by a mean 1.6 to 1.9 eV a molecule (47% to 57% of the mean size). Their spread doesn't show this error, and how it's shared among the steps is unknown.", "A random 75 early fragments were searched again, about three times as hard and from another seed. In rev-vdW-DF2 that found a state over 0.1 eV lower (3% of a mean formation energy) in 6 of them, by at most 0.8 eV. The larger ones among them had had about 50 to 65 starts on PET-MAD, where later ones have 112."], "first_starts_that_became_something_else_on_PET-MAD": {"TiNBr4* + H*": 33, "TiNBr3* + HBr*": 17, "Ti(NH)Br3* + Br*": 14, "Ti(NH)Br4*": 9, "others": 10}, "formation_energy_eV": {"reaction": "Ti(solid) + 4 HBr(g) + NH3(g) → Ti(HBr)NBr3* + 3 H2(g)", "rev-vdW-DF2": -6.99, "r²SCAN+rVV10": -7.85, "optB88-vdW": -7.54, "RPBE": -4.93, "range": "2.92 eV, 43% of their mean size (0.86 eV without RPBE)", "signs": "agree"}, "in_rev-vdW-DF2": {"bonded": "Ti to 1 N and 4 Ti; Br to 1 Ti (×3); N to 1 Ti", "bonds_to_the_slab_Å": {"Ti1–N(s)": [2.06], "Ti1–Ti(s)": [2.78, 3.13, 3.13, 3.29], "Br4–Ti(s)": [2.64], "Br5–Ti(s)": [2.64], "Br6–Ti(s)": [2.68], "N7–Ti(s)": [1.84]}, "own_bonds_Å": {"Ti1–Br2": 3.0, "Br2–H3": 1.44, "Ti1–Br4": 2.58, "Ti1–Br5": 2.58, "Ti1–Br6": 2.82, "Ti1–N7": 1.75}, "bader_charge_e": -1.24, "bader_charges_e": {"Ti1": 1.73, "Br2": -0.13, "H3": 0.16, "Br4": -0.6, "Br5": -0.6, "Br6": -0.67, "N7": -1.13}, "work_function_eV": {"clean": 3.17, "with_it": 4.34}, "d_band_centre_of_the_bonded_atoms_when_clean_eV": 0.79, "largest_move_of_a_slab_atom_Å": 0.38, "wavenumbers_cm-1": "17 42 49 59 66 79 96 107 120 128 133 150 175 183 247 247 283 293 615 785 2426", "poses_and_their_eV_above_it_on_the_structures_mesh": [["Ti to 1 N and 4 Ti; Br to 1 Ti (×3); N to 1 Ti", 0.0], ["Ti to 1 N and 4 Ti; Br to 1 Ti (×3); N to 1 N and 2 Ti", 1.96]], "structure_Å": "Ti1 0.00 0.00 2.19; Br2 -0.02 0.00 5.19; H3 1.39 0.27 5.03; Br4 -0.30 2.53 2.59; Br5 0.70 -2.45 2.59; Br6 2.73 0.55 2.63; N7 -1.71 -0.35 2.05; Ti(s) -0.19 2.19 -0.03; Ti(s) 2.39 0.48 -0.02; Ti(s) -1.93 -0.39 0.22; Ti(s) 0.66 -2.10 -0.03; N(s) 0.23 0.05 0.15"}, "run_times": ["a search for a fragment's poses with the learned potential PET-MAD (103 atoms): 568 s on 16 vCPUs (AMD EPYC).", "relaxations with a learned potential, and not DFT (103 atoms): 39 s on one shared H100.", "rev-vdW-DF2 relaxation of a slab, 3 runs (96 to 103 atoms): 72 to 178 s each on 16 vCPUs (Intel Xeon).", "rev-vdW-DF2 single point on a slab, with a search for lower electronic states, 3 runs (96 to 103 atoms): 53 to 436 s each on 16 vCPUs (AMD EPYC, Intel Xeon).", "r²SCAN+rVV10 single point on a slab, with a search for lower electronic states, 2 runs (96 to 103 atoms): 141 to 199 s each on 16 vCPUs (AMD EPYC).", "optB88-vdW single point on a slab, with a search for lower electronic states, 2 runs (96 to 103 atoms): 53 to 63 s each on 16 vCPUs (AMD EPYC).", "RPBE single point on a slab, with a search for lower electronic states, 2 runs (96 to 103 atoms): 108 to 125 s each on 16 vCPUs (Intel Xeon).", "rev-vdW-DF2 force constants of an adsorbate by finite differences in the DFT code, 2 runs (103 atoms): 257 to 446 s each on 16 vCPUs (AMD EPYC)."]}